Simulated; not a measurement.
{"formula": "Y4CoB14", "space_group": "P4/mnc", "property": "relaxed structure and formation energy", "method": {"name": "r²SCAN", "program": "dft", "known_error": "On alloys and other crystals with few anions or none in our tests, it missed measured formation enthalpies by 0.05 eV per atom and volumes by 1.5% on average. Its competing phases and elements may have used any of our builds. Put on one zero, their energies agreed within 0.13 meV per atom in nine of ten, but about one magnetic run in fifty ended in another state."}, "notes": ["A learned potential took the relaxation's first steps, and DFT finished it. No distortion of lower symmetry was looked for, except any that an order of spins or orbitals brings, so the crystal may be unstable against one.", "The hull is built from a list of measured and predicted phases of these elements, in the same method. Most of those were relaxed by a learned potential and then loosely by DFT, which in a few left the potential's cell as it was.", "In our tests the cohesive energies of 22 transition metals missed by 0.4 eV per atom on average, and a compound carries its elements' errors in proportion.", "The states at the Fermi level are averaged over about 0.1 eV.", "A label such as B1 counts that element's sites, in the structure's order.", "The formation energy is relative to hcp Y (ferromagnetic in r²SCAN, unlike the real metal; the moments lower that metal by about 40 meV per Y atom), ferromagnetic fcc Co (lower in r²SCAN than its usual form) and α-rhombohedral B.", "Our list of phases has no other structure of this formula, so none was compared.", "r²SCAN puts the magnetic metals Cr, Fe and Co too low in energy beside many of their compounds, so one that has been made can seem unstable, most of all where that element is among its competing phases. In our tests, the formation energies of CoSb, Co₂P, Zr₂Co, HfCo₂, FeGe, FeSi and Cr₃Si lay about 0.1 to 0.2 eV per atom above measured ones, but those of Pt's alloys with Cr or Fe (CrPt₃, FePt, FePt₃ and Fe₃Pt) lay about as far below.", "This is the lowest state found from six collinear starts."], "values": {"formation_energy_eV_per_atom": -0.667, "energy_above_hull_meV_per_atom": 0, "cohesive_energy_eV_per_atom": 6.34, "band_gap_eV": 0.0, "states_at_fermi_level_per_eV_per_atom": 0.26, "unenhanced_sommerfeld_coefficient_mJ_per_K2_per_mol_of_atoms": 0.6, "density_g_per_cm3": 4.81, "volume_Å3_per_atom": 10.28, "magnetic_order": "none", "dimensions_of_bonding": 3, "is_polar": false, "nearest_neighbours_Å": {"B–B": 1.68, "Co–B": 2.15, "Y–B": 2.65}, "neighbours": {"Y": "16 B at 2.65 to 3.00 Å, 1 Co at 2.76 Å and 2 Y at 3.59 Å", "Co": "8 B at 2.15 Å and 4 Y at 2.76 Å", "B1": "5 B (1 at 1.68 and 4 at 1.75 Å) and 4 Y at 2.67 Å", "B2": "3 B (2 at 1.76 and 1 at 1.81 Å) and 6 Y (2 at 2.75, 2 at 2.83 and 2 at 3.00 Å)", "B3": "4 B (1 at 1.75, 1 at 1.76 and 2 at 1.81 Å), 1 Co at 2.15 Å and 4 Y at 2.65 to 2.80 Å"}, "lowest_mixture_of_other_formulas": [{"formula": "YB4", "space_group": "P4/mbm", "share_of_atoms": 0.746, "formation_energy_eV_per_atom": -0.66, "structure_is_from": "the Materials Project"}, {"formula": "YCo2B2", "space_group": "I4/mmm", "share_of_atoms": 0.132, "formation_energy_eV_per_atom": -0.526, "structure_is_from": "the Materials Project"}, {"formula": "Y2B5", "space_group": "P2_1/c", "share_of_atoms": 0.123, "formation_energy_eV_per_atom": -0.668, "structure_is_by_analogy": true}], "energy_above_that_mixture_meV_per_atom": -24}, "structure": {"cell": {"a": 7.218, "c": 7.497}, "sites": [["Y", "8h", 0.1929, 0.3295, 0], ["Co", "2a", 0, 0, 0], ["B", "4e", 0, 0, 0.3882], ["B", "8g", 0.0885, 0.5885, 0.25], ["B", "16i", 0.0386, 0.8265, 0.2301]], "relaxed_in": "r²SCAN", "before_relaxation": {"source": "a guess, made by putting other elements into another crystal's structure, and relaxing or resizing it with learned potentials", "space_group": "P4/mnc", "cell": {"a": 7.215, "c": 7.504}, "sites": [["Y", "8h", 0.1932, 0.3295, 0], ["Co", "2a", 0, 0, 0], ["B", "4e", 0, 0, 0.3882], ["B", "8g", 0.0883, 0.5883, 0.25], ["B", "16i", 0.0385, 0.8263, 0.2296]]}}, "notes_on_the_results": {"notes": ["The relaxed crystal is itself among the listed phases, one built by analogy with a form of Ho₄NiB₁₄."]}, "run_times": {"relaxation_and_ground_state": ["The learned potential PET-OMat, first guess at the structure, which DFT may not use (38 atoms): 9 s on 4 vCPUs (AMD EPYC).", "r²SCAN single point (38 atoms, 36 k-points, spin-polarised): 29 s on 4 vCPUs (AMD EPYC).", "r²SCAN single point, 13 runs: from 7 s (38 atoms, 5×5×5 k-mesh, spin-polarised, light settings) to 66 s (76 atoms, 75 k-points, spin-polarised, light settings) on 16 vCPUs (AMD EPYC), summing to 5.0 min.", "r²SCAN relaxation, 2 runs (38 atoms, 96 k-points, spin-polarised, 6 steps): 27 to 34 s each on 16 vCPUs (AMD EPYC).", "r²SCAN single point with band energies (38 atoms, 128 k-points, bands at 88 k-points): 19 s on 16 vCPUs (AMD EPYC).", "Together these used 1.7 vCPU-hours."]}}